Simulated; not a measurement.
{"formula": "BaSr2Ca2F10", "space_group": "I4/mmm", "property": "Bader charges", "method": {"name": "r²SCAN, with Bader's analysis of the density", "program": "our DFT code", "known_error": "In our tests on over 100 crystals, our DFT code's and VASP's mean charges of an element differed by 0.01 e in the median, and by about 0.3 e at most, in perchlorates, where our DFT code's match a calculation with all the electrons."}, "notes": ["A Bader charge is not an oxidation state: in a salt it's usually smaller, and in an alloy it also counts how the atoms share the space.", "Our own script averages the atoms' charges, and gives any maximum of the density on a bond between two like atoms of a non-metal or metalloid to those atoms.", "The remaining notes are on the crystal's structure and ground state.", "The gap of a halide in r²SCAN is typically 25 to 35% too narrow, by our tests."], "values": {"mean_charges_e": {"Ba": 1.7, "Sr": 1.72, "Ca": 1.71, "F": -0.86}, "mean_basin_volumes_Å3": {"Ba": 23.1, "Sr": 16.1, "Ca": 12.0, "F": 15.4}}, "structure": {"cell": {"a": 4.029, "c": 29.048}, "sites": [["Ba", "2a", 0, 0, 0], ["Sr", "4e", 0, 0, 0.3918], ["Ca", "4e", 0, 0, 0.2044], ["F", "4d", 0, 0.5, 0.25], ["F", "8g", 0, 0.5, 0.0576], ["F", "8g", 0, 0.5, 0.1585]], "relaxed_in": "r²SCAN", "starting_structure": "a calculated one, made by putting other elements into a structure from the Materials Project or the Crystallography Open Database and relaxing it with the learned potential PET-OMat"}, "ground_state": {"method": "r²SCAN", "program": "our DFT code", "energy_above_hull_meV_per_atom": 32, "magnetic_order": "none"}, "run_times": {"this_property": ["Our DFT code, r²SCAN single point with Bader charges (15 atoms, 243 k-points): 16 s on 4 vCPUs (AMD EPYC)."]}}